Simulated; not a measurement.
{"formula": "BaSr4Pd2", "space_group": "Ima2", "property": "plasma frequency and Fermi velocity", "method": {"name": "r²SCAN", "program": "The DFT code and BoltzTraP2 26.3.1", "known_error": "In our tests on 28 metals, its plasma frequencies missed the measured ones by 13% in the median and were mostly too high, most of all in the magnets Fe and FeSn, at 1.7 and 2.6 times the measured."}, "notes": ["BoltzTraP2 interpolated the bands from 484 irreducible k-points. The sums over the Fermi surface are at 300 K, without spin–orbit coupling. The plasma frequency is Drude's, unscreened. All electrons are taken to have one mean free path λ, which isn't calculated. Correlations that make electrons heavier are left out."], "values": {"plasma_frequency_eV": 1.8, "rms_fermi_velocity_1e5_m_per_s": 2.86, "resistivity_times_mean_free_path_1e-16_ohm_m2": 46.7, "lowest_plasma_frequency_eV": 1.32, "highest_plasma_frequency_eV": 2.46, "resistivity_times_mean_free_path_along_best_axis_1e-16_ohm_m2": 28.1, "resistivity_times_mean_free_path_along_worst_axis_1e-16_ohm_m2": 77.3}, "structure": {"cell": {"a": 8.595, "b": 18.371, "c": 7.323}, "sites": [["Ba", "4b", 0.25, 0.1022, 0], ["Sr", "4b", 0.25, 0.5045, 0.0068], ["Sr", "4b", 0.25, 0.6154, 0.4903], ["Sr", "8c", 0.0052, 0.6878, 0.0325], ["Pd", "4a", 0, 0, 0.7927], ["Pd", "4b", 0.25, 0.7409, 0.7708]], "relaxed_in": "r²SCAN", "starting_structure": "a calculated one from the Alexandria database"}, "ground_state": {"method": "r²SCAN", "program": "dft", "energy_above_hull_meV_per_atom": 68, "magnetic_order": "none"}, "notes_on_the_results": {"notes": ["The plasma frequency is 2.46 eV along a, 1.41 along c and 1.32 along b, with a root mean square of 1.80. On their own k-mesh, these sums have 0.63 states per eV and atom at the Fermi level.", "The resistivity times λ is 28.1 × 10⁻¹⁶ Ω m² along a, 63.6 along c and 77.3 along b, with a harmonic mean of 46.7."]}, "run_times": {"this_property": ["r²SCAN single point with band energies, 7 runs (14 atoms, 96 k-points): from 20 s (bands at 30 k-points) to 2.7 min (bands at 320 k-points) on 16 vCPUs, summing to 8.8 min.", "BoltzTraP2, band interpolation and Boltzmann transport, 4 runs (14 atoms): from 2 s (7 bands, 30 irreducible k-points) to 3 s (8 bands, 484 irreducible k-points) on 4 vCPUs (Intel Xeon), summing to 9 s.", "Together these used 2.4 vCPU-hours."]}}